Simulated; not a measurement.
{"formula": "ScGaO3", "space_group": "R-3", "property": "refractive index and optical absorption", "method": {"name": "r²SCAN by independent particles, moved to HSE06's gap, without excitons, local fields, phonons or spin–orbit coupling", "program": "dft", "known_error": "In our tests on 54 crystals with direct gaps over 1.2 eV, it missed the refractive index measured below the gap by 3% on average, while Abbe numbers were about a quarter too high, and absorption near the edge was often only half the measured."}, "notes": ["The onsets share the error of HSE06's gap. In our tests on 19 crystals other than halides to which it gave over 6 eV, HSE06 missed the measured gap, mostly an edge of absorption, by 0.65 eV on average, and was usually too narrow.", "Coordinates of k are in the reciprocal axes of the conventional cell.", "The remaining notes are on the crystal's structure and ground state.", "The gap in r²SCAN is typically 20 to 30% too narrow, by our tests."], "caution": "The crystal's structure or ground state is in some doubt; see the notes after the results.", "structure": {"cell": {"a": 5.157, "c": 13.856}, "sites": [["Sc", "6c", 0, 0, 0.141], ["Ga", "6c", 0, 0, 0.3519], ["O", "18f", 0.0158, 0.3099, 0.2529]], "relaxed_in": "r²SCAN", "starting_structure": "a calculated one from the Alexandria database"}, "values": {"refractive_index_at_long_wavelengths": 1.96, "electronic_permittivity": 3.86, "refractive_index_at_589_nm": 2.0, "refractive_index_at_589_nm_by_polarisation": {"across c": 2.01, "along c": 1.96}, "birefringence_at_long_wavelengths": 0.054, "birefringence_at_589_nm": 0.057, "abbe_number": 45, "onset_of_direct_absorption_at_1_per_μm_eV": 6.31, "onset_above_band_gap_eV": 0.11, "onset_of_direct_absorption_at_10_per_μm_eV": 6.57, "direct_absorption_at_589_nm_per_μm": 0, "efficiency_of_an_ideal_solar_cell_0.5_μm_thick_by_direct_absorption_percent": 0.0}, "ground_state": {"method": "r²SCAN", "program": "dft", "energy_above_hull_meV_per_atom": 56, "magnetic_order": "none"}, "notes_on_the_results": {"notes": ["Every transition is moved up by 1.31 eV, which makes the least direct gap 6.29 eV, as in HSE06. The band gap in HSE06 is 6.20 eV, and without phonons nothing is absorbed between the two.", "The transition across r²SCAN's least direct gap, at a point near k = (0.05, 0.34, 0.48), is weak: its Kane energy 2|p|²/m is 0.03 eV, as a mean over polarisations. The first transition at that point whose mean Kane energy is 1 eV or more lies 2.29 eV higher.", "The polarisations' onsets lie close together: their spread, from where one reaches 1 per μm to where all do, is 0.04 eV.", "Up to 13 eV, the mean ε₂, smoothed, has a peak of 7.1 at 9.6 eV.", "The remaining notes are on the crystal's structure and ground state.", "The crystal lies 56 meV per atom above another structure of this formula, one from the Materials Project in space group P6_3cm."]}, "run_times": {"this_property": ["HSE06 single point with band energies (10 atoms, 4×4×4 k-mesh, bands at 4 k-points): 16 s on 16 vCPUs (AMD EPYC).", "r²SCAN single point with independent-particle optics, 2 runs (10 atoms, 196 k-points): 8 s (1 k-point for the optics, 28 empty bands) and 2.2 min (36 empty bands) on 4 vCPUs (AMD EPYC).", "Together these used 14 vCPU-minutes."]}}